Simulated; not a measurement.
{"formula": "Cd2V2O7", "space_group": "P-1", "property": "band gap", "method": {"name": "HSE06, without phonons or spin–orbit coupling, but for the values that name the coupling", "program": "dft"}, "notes": ["HSE06's band edges were sought on its k-mesh, at points where the ground state's bands lie at or near their edges, and where its own levels pointed to a narrower gap. So a place that symmetry doesn't fix is usually taken from those bands, and is only rough.", "Coordinates of k are in the reciprocal axes of the conventional cell.", "The remaining notes are on the crystal's structure and ground state.", "A real form can lie above another if it is made at high pressure or temperature. DFT can also misrank two forms, as r²SCAN puts rutile above anatase, and hcp Co above bcc."], "values": {"band_gap_eV": 4.17, "gap_type": "direct", "valence_top_at": "near k = (0.31, −0.32, 0.05)", "conduction_bottom_at": "near k = (0.31, −0.32, 0.05)", "least_direct_gap_eV": 4.17, "band_gap_with_spin_orbit_eV": 4.17}, "structure": {"cell": {"a": 6.591, "b": 6.902, "c": 7.009, "alpha": 83.19, "beta": 63.95, "gamma": 79.79}, "sites": [["Cd", "2i", 0.2421, 0.339, 0.3367], ["Cd", "2i", 0.2508, 0.968, 0.7436], ["V", "2i", 0.228, 0.4554, 0.8439], ["V", "2i", 0.2903, 0.8356, 0.2418], ["O", "2i", 0.0505, 0.4145, 0.1319], ["O", "2i", 0.1383, 0.9562, 0.1095], ["O", "2i", 0.1396, 0.6681, 0.4181], ["O", "2i", 0.2711, 0.2945, 0.666], ["O", "2i", 0.3447, 0.006, 0.3755], ["O", "2i", 0.3812, 0.6451, 0.7455], ["O", "2i", 0.4577, 0.29, 0.9342]], "relaxed_in": "r²SCAN", "starting_structure": "a measured one from the Crystallography Open Database"}, "ground_state": {"method": "r²SCAN", "program": "dft", "energy_above_hull_meV_per_atom": 6, "band_gap_eV": 2.97, "magnetic_order": "none"}, "notes_on_the_results": {"notes": ["Spin–orbit coupling doesn't change the gap in r²SCAN on this structure, and so is taken not to change HSE06's.", "The remaining notes are on the crystal's structure and ground state.", "The crystal lies 6 meV per atom above another structure of this formula, one from the Materials Project in space group C2/m."], "on_the_method": {"known_error": "In our tests on 35 oxides of early transition metals to which it gave over 4 eV, HSE06's gap was always wider than the measured one, mostly an edge of absorption, by 1.0 eV on average."}}, "run_times": {"this_property": ["HSE06 single point with band energies (22 atoms, 36 k-points, bands at 9 k-points): 34 s on 16 vCPUs (AMD EPYC).", "r²SCAN+SOC single point with band energies (22 atoms, 36 k-points, with a search for the band edges over many further k-points): 20 s on 16 vCPUs (AMD EPYC).", "Together these used 14 vCPU-minutes.", "Of these, the runs added for a study of the band edges with spin–orbit coupling (methods run: r²SCAN+SOC) used 5.3 vCPU-minutes.", "A calculation may also rest on runs that weren't added for it."]}}